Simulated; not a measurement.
{"formula": "SrLaRh2O6", "space_group": "Pmn2_1", "property": "electric field gradients and quadrupole couplings", "method": {"name": "r²SCAN", "program": "dft", "known_error": "In our tests on 74 crystals, none a known magnet or with a U, 83 quadrupole couplings lay typically 10% from the measured ones, but small ones can be far off, and in four salts with nearly degenerate d orbitals Fe's Mössbauer splittings were mostly 1.6 to 3 times too large."}, "notes": ["The gradients are for atoms at rest. Vzz is the tensor's principal value of largest size. A coupling is the size of eQVzz/h, for the isotope's tabulated quadrupole moment Q (Stone, IAEA, INDC(NDS)-0833, 2021). A site's number counts its element's sites in the structure's order.", "The gradients are those of the magnetic state, whose order, uneven filling of the orbitals or slight distortion can give a site a gradient or an asymmetry that the structure's symmetry forbids. Where it makes a site's atoms differ, the largest is given. An NQR line leaves out the hyperfine field of that order, which would split it.", "The remaining notes are on the crystal's structure and ground state.", "Without a U, r²SCAN can turn an insulating oxide or halide with moments into a metal.", "r²SCAN can give a metal moments that are too large, or that the real one lacks, and can choose the wrong order."], "caution": "Some of these results are doubtful; see the notes after them.", "values": {"sites": {"Sr": {"Vzz_1e21_V_per_m2": -4.72, "asymmetry": 0.67, "isotope": "87Sr", "quadrupole_coupling_size_MHz": 34.8, "highest_NQR_line_MHz": 5.59}, "La": {"Vzz_1e21_V_per_m2": -10.8, "asymmetry": 0.57, "Vzz_axis": "at 54° to its shortest bond (to O)", "isotope": "139La", "quadrupole_coupling_size_MHz": 53.8, "highest_NQR_line_MHz": 11.1}, "Rh": {"Vzz_1e21_V_per_m2": 4.7, "asymmetry": 0.56}, "O1": {"Vzz_1e21_V_per_m2": 12.0, "asymmetry": 0.13, "isotope": "17O", "quadrupole_coupling_size_MHz": 7.44, "highest_NQR_line_MHz": 2.22}, "O2": {"Vzz_1e21_V_per_m2": 11.7, "asymmetry": 0.31, "isotope": "17O", "quadrupole_coupling_size_MHz": 7.25, "highest_NQR_line_MHz": 2.14}, "O3": {"Vzz_1e21_V_per_m2": 12.0, "asymmetry": 0.22, "isotope": "17O", "quadrupole_coupling_size_MHz": 7.41, "highest_NQR_line_MHz": 2.2}, "O4": {"Vzz_1e21_V_per_m2": 12.5, "asymmetry": 0.14, "isotope": "17O", "quadrupole_coupling_size_MHz": 7.75, "highest_NQR_line_MHz": 2.32}}}, "structure": {"cell": {"a": 7.862, "b": 5.659, "c": 5.537}, "sites": [["Sr", "2a", 0, 0.2052, 0], ["La", "2a", 0, 0.7019, 0.4791], ["Rh", "4b", 0.2499, 0.2481, 0.4907], ["O", "2a", 0, 0.2779, 0.5689], ["O", "2a", 0, 0.7691, 0.9036], ["O", "4b", 0.2064, 0.9539, 0.2884], ["O", "4b", 0.2078, 0.4597, 0.1987]], "relaxed_in": "r²SCAN", "starting_structure": "a guess, made by putting other elements into another crystal's structure, and relaxing or resizing it with learned potentials"}, "ground_state": {"method": "r²SCAN", "program": "dft", "energy_above_hull_meV_per_atom": 2, "magnetic_order": "ferromagnetic"}, "notes_on_the_results": {"notes": ["At Sr, Rh, O1, O2, O3 and O4, a coarser mesh of k-points may change the gradient by up to a quarter, or by 0.04 × 10²¹ V/m² where it is small."]}, "run_times": {"this_property": ["r²SCAN single point with electric field gradients, 2 runs (20 atoms, spin-polarised): 70 s (350 k-points) and 2.1 min (768 k-points) on 16 vCPUs (AMD EPYC)."]}}